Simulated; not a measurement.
{"formula": "Er5Sb3", "space_group": "P6_3/mcm", "property": "electric field gradients and quadrupole couplings", "method": {"name": "r²SCAN+rVV10", "program": "our DFT code", "known_error": "In our tests on 74 crystals, none a known magnet or with a U, 83 quadrupole couplings lay typically 10% from the measured ones, but small ones can be far off, and in four salts with nearly degenerate d orbitals Fe's Mössbauer splittings were mostly 1.6 to 3 times too large."}, "notes": ["The gradients are for atoms at rest. Vzz is the tensor's principal value of largest size. A coupling is the size of eQVzz/h, for the isotope's tabulated quadrupole moment Q (Stone, IAEA, INDC(NDS)-0833, 2021). A site's number counts its element's sites in the structure's order.", "Spin–orbit coupling is left out, which can move the gradients at and beside Sb. In our tests it moved some heavy elements' by next to nothing, and Bi's in Bi₂Se₃ by over half.", "The gradients are those of the magnetic state, whose order, uneven filling of the orbitals or slight distortion can give a site a gradient or an asymmetry that the structure's symmetry forbids. Where it makes a site's atoms differ, the largest is given. An NQR line leaves out the hyperfine field of that order, which would split it.", "In our tests on five metals of lanthanides with 4f in the core, each relaxed in both codes, our DFT code's and VASP's gradients at atoms other than the lanthanide and Pt differed by up to a quarter, and small ones and their asymmetries by more.", "Any hyperfine field from the 4f moments of Er is left out.", "The remaining notes are on the crystal's structure and ground state.", "Er is calculated as trivalent, with its 4f electrons held in the core, so their moment and levels are left out. Its PAW file is pslibrary's, regenerated with an added f projector that was set by agreement with VASP.", "The ground state's values with spin–orbit coupling are our DFT code's without it, plus the changes that VASP finds in r²SCAN, since our DFT code can't add it with our PAW files that hold 4f electrons in the core."], "caution": "The crystal's structure or ground state is in some doubt; see the notes after the results.", "values": {"sites": {"Er1": {"Vzz_1e21_V_per_m2": null}, "Er2": {"Vzz_1e21_V_per_m2": null}, "Sb": {"Vzz_1e21_V_per_m2": 6.52, "asymmetry": 0.17, "Vzz_axis": "along c", "isotope": "121Sb", "quadrupole_coupling_size_MHz": 85.7, "highest_NQR_line_MHz": 25.5}}}, "structure": {"cell": {"a": 8.823, "c": 6.177}, "sites": [["Er", "4d", "1/3", "2/3", 0], ["Er", "6g", 0.2471, 0, 0.25], ["Sb", "6g", 0.6118, 0, 0.25]], "relaxed_in": "r²SCAN+rVV10", "starting_structure": "a calculated one from the Materials Project"}, "ground_state": {"method": "r²SCAN+rVV10", "program": "our DFT code", "energy_above_hull_meV_per_atom": 0, "magnetic_order_without_4f_moments": "ferromagnetic", "kind_of_order_is_decided_in_this_method": false}, "notes_on_the_results": {"notes": ["In 10²¹ V/m², Vzz comes out as +9.45 (asymmetry 0.00) at Er1 and −9.67 (asymmetry 0.43) at Er2. That isn't given as a value, since the 4f electrons are frozen as a round shell, which leaves out their own gradient.", "By Löwdin's projections, Sb's p orbital along the axis of Vzz holds 1.24 electrons, and the two across it 1.27 each on average. These counts move charge from anions to cations, so they compare only between sites with like neighbours, and to about 0.03 electron. In our tests an imbalance of under 0.2 electron followed the gradient poorly.", "The remaining notes are on the crystal's structure and ground state.", "The magnetic order is undecided, since a rougher run with opposed spins, which are slight within the atomic spheres, ended near or below parallel spins and wasn't followed up. DFT often gives a metal weak moments, outside its 4f shells, that the real one lacks, so this one's may not be real."]}, "run_times": {"this_property": ["Our DFT code, r²SCAN+rVV10 single point with electric field gradients, 2 runs (16 atoms, spin-polarised): 61 s (288 k-points) and 86 s (704 k-points) on 16 vCPUs (AMD EPYC).", "Our DFT code, r²SCAN+rVV10 single point (16 atoms, 288 k-points, spin-polarised): 67 s on 16 vCPUs (AMD EPYC).", "Together these used 57 vCPU-minutes."]}}